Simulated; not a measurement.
{"formula": "YWB4", "space_group": "Pbam", "property": "point defect", "of": {"defect": "interstitial H"}, "method": {"name": "DD-RSH-CAM supercell at one k-point, with the atoms held where r²SCAN left them after a search in PBEsol, and corrected for its size", "program": "VASP 6.6.1, with our DFT code for the band gap and the permittivities, and pydefect 0.10.1 for the correction", "known_error": "Hydrogen's levels were 0.13 eV from measured ones on average in eight semiconductors."}, "notes": ["Those differ slightly, which adds to the error of any difference between the runs, and can by itself fail a check.", "Charges from +1 to −1 were calculated, in a supercell of 96 atoms whose images lie 9.4 Å apart. There, at one mean-value k-point, away from Γ, VASP relaxed 13 defect structures with PBEsol, and then, with r²SCAN, the best at each charge that the defect held. A relaxation stops, often at its first step in the second functional, once it is predicted to gain under 4 meV more in the first or 8 meV in the second, and that gain is counted. One that runs out of steps may have up to 50 meV left. The size correction (after Kumagai and Oba) uses a static permittivity of 28 to 33 by axis, from our DFT code's perturbation theory with r²SCAN. That functional gives this crystal a direct gap of only 0.43 eV, so the permittivity is a rough one, from a coarse k-mesh that avoids the points of high symmetry.", "Only its likeliest places were calculated, so a lower one may have been missed. Only the nearest neighbours are listed, so longer bonds may be left out.", "A shallow level's depth isn't the hybrid's own, since the model takes its mass and permittivity from the study in r²SCAN.", "The remaining notes are on the crystal's structure and ground state.", "In an intermetallic compound, boride, carbide or silicide of a transition metal, the gap in r²SCAN can be too wide as well as too narrow."], "caution": "Some of these results are doubtful; see the notes after them.", "structure": {"cell": {"a": 6.03, "b": 11.653, "c": 3.62}, "sites": [["Y", "4g", 0.1272, 0.1494, 0], ["W", "4g", 0.1297, 0.4161, 0], ["B", "4h", 0.024, 0.693, 0.5], ["B", "4h", 0.1136, 0.5472, 0.5], ["B", "4h", 0.1341, 0.9681, 0.5], ["B", "4h", 0.214, 0.8139, 0.5]], "relaxed_in": "r²SCAN", "starting_structure": "a calculated one from the Materials Project"}, "values": {"host_band_gap_eV": 0.33, "stable_charges": [1, 0], "transition_levels": [{"charges": "+1/0", "above_valence_band_eV": 0.33, "below_conduction_band_eV": 0.0, "kind": "shallow donor"}]}, "ground_state": {"method": "r²SCAN", "program": "our DFT code", "energy_above_hull_meV_per_atom": 0, "magnetic_order": "none"}, "notes_on_the_results": {"notes": ["VASP then ran DD-RSH-CAM on two of the defect's structures and on the perfect cell, with the atoms held. Those are the states that were stable in r²SCAN or might become so, and the hybrid hasn't tested any other charge. The valence-band top is the perfect cell's highest level, moved by r²SCAN's step from its k-point to the true top, and the gap of 0.3 eV is DD-RSH-CAM's by our DFT code. These values leave out spin–orbit coupling, which hardly changes the ground state's gap. DD-RSH-CAM's share of exact exchange falls from 100% at short range to 3% at long range, which is the inverse of the crystal's electronic permittivity, and is half way between at 0.3 Å. Where a band edge is made of d levels whose shell isn't full, DD-RSH-CAM's gap can be far too wide: by 1 to 3 eV in the monoxides from MnO to NiO (Liu et al., 2020, J. Phys.: Condens. Matter 32, 015502). In our tests it is 0.7 eV too wide in TiO₂, whose shell is empty, and in LiCoO₂, whose cobalt has no moment, it is 6.5 eV where HSE06 gives 4.2.", "As the Fermi level rises through the gap, the defect's charge goes from +1 to 0. (+1/0) is shallow: no deeper state of its electron was found, and a hydrogen-like model with a calculated band mass of 0.49 free-electron masses binds it by under 0.01 eV. No negative state was found to be stable in the gap.", "Counting from the valence-band top, the study from r²SCAN's energies, in HSE06's gap of 0.4 eV, has (+1/0) shallow, under 0.01 eV from the conduction-band bottom by a hydrogen-like model.", "At a charge of +1, it has 1 B at 1.46 Å and 1 W at 1.73 Å.", "In DD-RSH-CAM some of the charge is in a band at a charge of 0, so that state is left out.", "These further numbers aren't settled. A state at a charge of 0 isn't counted, since some of the charge is in a band. If it is counted, then by DD-RSH-CAM's own states, at +1 and 0, (+1/0) lies 0.22 eV inside the conduction band. The energy of so spread an electron depends on the cell. At its one k-point, the perfect crystal's lowest empty level lies 0.42 eV above the conduction-band bottom, and the electron gains up to 0.07 eV by exchange with itself."]}, "run_times": {"this_property": ["Our DFT code, r²SCAN DFPT permittivity and Born charges with their ground state (24 atoms, 162 k-points, 750-point k-mesh for the density and further k-points of its own for the field's response): 95 s on 16 vCPUs (AMD EPYC).", "Our DFT code, RPA@r²SCAN dielectric matrix at one q-point with its ground state (24 atoms, 4 k-points, 1,061 empty bands, 150 eV screening cutoff): 39 s on 16 vCPUs (AMD EPYC).", "Our DFT code, DD-RSH-CAM single point (24 atoms, 64 k-points): 85 s on 16 vCPUs (AMD EPYC).", "Our DFT code, DD-RSH-CAM's screened stand-in single point with band energies, 3 runs (24 atoms, 64 k-points): from 3.2 min (bands at 6 k-points) to 5.0 min (bands at 8 k-points) on 16 vCPUs (AMD EPYC), summing to 12 min.", "Our DFT code, r²SCAN single point (24 atoms, 32 k-points): 9 s on 4 vCPUs (AMD EPYC).", "Our DFT code, HSE06 single point with band energies, 3 runs (24 atoms, 64 k-points): from 3.4 min (bands at 6 k-points) to 3.6 min (bands at 8 k-points) on 16 vCPUs (AMD EPYC), summing to 10 min.", "Our DFT code, r²SCAN single point with band energies (24 atoms, 72 k-points, bands at 4 k-points): 16 s on 4 vCPUs (AMD EPYC).", "Our DFT code, r²SCAN DFPT permittivity and Born charges with their ground state (24 atoms, 30 k-points): 2.6 min on 16 vCPUs (AMD EPYC).", "Our DFT code, r²SCAN DFPT Γ-point phonons with their ground state (24 atoms, 30 k-points): 17 min on 16 vCPUs (AMD EPYC).", "pydefect, finite-size charge corrections, 14 runs: 2 to 4 s each on 4 vCPUs (AMD EPYC), summing to 41 s.", "Its runs, timed or not, include those on the perfect crystal, and the semilocal search for the defect's structures."]}}